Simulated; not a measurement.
{"formula": "Ag4Sb3S8", "space_group": "R-3m", "property": "orbital make-up of the electronic states", "method": {"name": "r²SCAN, with Löwdin's projections of the states", "program": "our DFT code", "known_error": "In our tests on 61 crystals, our DFT code and VASP agreed within 0.05 eV on a centre and 1 point on a share nine times in ten, but another choice of orbitals often changes a share by 10 to 60% of itself, and typically moves a centre by 0.1 eV, or by 0.3 for an early metal's d and 0.7 for a metal's p."}, "notes": ["Our DFT code projects the states on free atoms' orbitals, made orthogonal by Löwdin's method, and our own script averages over energy, so counts and shares are approximate.", "A shell's centre is the mean energy of the middle 80% of its filled states, over all its element's atoms, and its marks are the means around their 10% and 90% points. Its count includes its share of the bonds, so a formally empty shell has one too.", "Energies are from the Fermi level, and states are counted down to −12 eV, or −17 for Sb 5s, Sb 5p and S 3p. A shell may have gaps between its marks, so its centre is a mean and needn't be a level. Weight in a distant band can pull a mark far out, and the centre too.", "Densities of states are of both spins, and are converged to about 5%, except beside narrow peaks and in dips. Those at the Fermi level are averaged over about 0.1 eV, so beside a steep edge they take in its tail.", "The rest of the states lies in shells that aren't named, such as most elements' outer s, or in no orbital, as between the atoms. Most metals' empty p shells aren't projected on, so their neighbours' counts and shares take in part of that weight.", "These states are calculated without spin–orbit coupling, which would split Sb 5p."], "structure": {"cell": {"a": 7.645, "c": 20.037}, "sites": [["Ag", "3a", 0, 0, 0], ["Ag", "3b", 0, 0, 0.5], ["Ag", "6c", 0, 0, 0.363], ["Sb", "9d", 0.5, 0, 0.5], ["S", "6c", 0, 0, 0.2428], ["S", "18h", 0.1587, 0.8413, 0.0874]], "relaxed_in": "r²SCAN", "starting_structure": "a calculated one from the Alexandria database"}, "values": {"filled_shells": {"Ag 4d": {"electrons_per_atom": 9.8, "centre_eV": -3.84, "lower_mark_eV": -5.2, "upper_mark_eV": -2.2}, "Sb 5s": {"electrons_per_atom": 1.8, "centre_eV": -8.91, "lower_mark_eV": -14.3, "upper_mark_eV": -1.0}, "Sb 5p": {"electrons_per_atom": 2.3, "centre_eV": null, "lower_mark_eV": null, "upper_mark_eV": -2.7}, "S 3p": {"electrons_per_atom": 4.7, "centre_eV": -3.3, "lower_mark_eV": -6.2, "upper_mark_eV": -0.8}}, "states_at_the_fermi_level_per_eV_per_atom": 0.74, "mean_states_per_eV_per_atom_in_ranges_from_the_fermi_level": {"−1.5 to 0 eV": 0.43, "−0.3 to 0 eV": 0.65, "0 to 0.3 eV": 0.66, "0 to 1.5 eV": 0.13}, "shares_at_the_fermi_level_percent": {"S 3p": 68, "Sb 5s": 16, "Ag 4d": 11, "Sb 5p": 1, "the rest": 4}, "states_at_the_fermi_level_per_eV_per_atom_of_its_element": {"Ag 4d": 0.31, "Sb 5s": 0.57, "Sb 5p": 0.042, "S 3p": 0.94}}, "ground_state": {"method": "r²SCAN", "program": "our DFT code", "energy_above_hull_meV_per_atom": 106, "magnetic_order": "none"}, "notes_on_the_results": {"notes": ["Part of Sb 5p lies far down, among the s bands, which pull its lower mark down to −13.5 eV, and can pull its centre too, which comes out at −5.75 eV, so neither is given as a value.", "Within 1.5 eV of the Fermi level the density of states, per eV and atom and averaged over about 0.1 eV, is highest (0.83) at the lower end of that range. Unaveraged, it is under 0.002, as in a gap or a very light band, from about +0.33 to +1.48 eV."]}, "run_times": {"this_property": ["Our DFT code, r²SCAN single point with density of states (15 atoms, 6×6×6 k-mesh, 11×11×11 k-mesh for the density of states): 61 s on 16 vCPUs (Intel Xeon)."]}}